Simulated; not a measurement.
{"formula": "Co2ZrGa", "space_group": "P6_3/mmc", "property": "orbital make-up of the electronic states", "method": {"name": "r²SCAN, with Löwdin's projections of the states", "program": "our DFT code", "known_error": "In our tests on 61 crystals, our DFT code and VASP agreed within 0.05 eV on a centre and 1 point on a share nine times in ten, but another choice of orbitals often changes a share by 10 to 60% of itself, and typically moves a centre by 0.1 eV, or by 0.3 for an early metal's d and 0.7 for a metal's p."}, "notes": ["Our DFT code projects the states on free atoms' orbitals, made orthogonal by Löwdin's method, and our own script averages over energy, so counts and shares are approximate.", "A shell's centre is the mean energy of the middle 80% of its filled states, over all its element's atoms, and its marks are the means around their 10% and 90% points. Its count includes its share of the bonds, so a formally empty shell has one too.", "Energies are from the Fermi level, and states are counted down to −12 eV, or −17 for Zr 4d, Ga 4s and Ga 4p. A shell may have gaps between its marks, so its centre is a mean and needn't be a level. Weight in a distant band can pull a mark far out, and the centre too.", "Densities of states are of both spins, and are converged to about 5%, except beside narrow peaks and in dips. Those at the Fermi level are averaged over about 0.1 eV, so beside a steep edge they take in its tail.", "The rest of the states lies in shells that aren't named, such as most elements' outer s, or in no orbital, as between the atoms. Most metals' empty p shells aren't projected on, so their neighbours' counts and shares take in part of that weight.", "The remaining notes are on the crystal's structure and ground state.", "r²SCAN puts the magnetic metals Cr, Fe and Co too low in energy beside many of their compounds, so one that has been made can seem unstable, most of all where that element is among its competing phases.", "r²SCAN can give a metal moments that are too large, or that the real one lacks, and can choose the wrong order."], "caution": "The crystal's structure or ground state is in some doubt; see the notes after the results.", "values": {"filled_shells": {"Co 3d": {"electrons_per_atom": 7.8, "centre_eV": -2.15, "lower_mark_eV": -3.7, "upper_mark_eV": -0.9}, "Zr 4d": {"electrons_per_atom": 3.1, "centre_eV": -2.25, "lower_mark_eV": -5.2, "upper_mark_eV": -0.5}, "Ga 4s": {"electrons_per_atom": 1.2, "centre_eV": -7.02, "lower_mark_eV": -8.4, "upper_mark_eV": -2.8}, "Ga 4p": {"electrons_per_atom": 2.6, "centre_eV": -2.96, "lower_mark_eV": -5.3, "upper_mark_eV": -0.5}}, "states_at_the_fermi_level_per_eV_per_atom": 0.57, "mean_states_per_eV_per_atom_in_ranges_from_the_fermi_level": {"−1.5 to 0 eV": 1.17, "−0.3 to 0 eV": 0.65, "0 to 0.3 eV": 0.53, "0 to 1.5 eV": 0.58}, "shares_at_the_fermi_level_percent": {"Co 3d": 42, "Zr 4d": 26, "Ga 4p": 18, "Ga 4s": 1, "the rest": 13}, "states_at_the_fermi_level_per_eV_per_atom_of_its_element": {"Co 3d": 0.48, "Zr 4d": 0.59, "Ga 4s": 0.033, "Ga 4p": 0.4}}, "structure": {"cell": {"a": 4.153, "c": 7.894}, "sites": [["Co", "4f", "1/3", "2/3", 0.5987], ["Zr", "2c", "1/3", "2/3", 0.25], ["Ga", "2a", 0, 0, 0]], "relaxed_in": "r²SCAN", "starting_structure": "a calculated one from the Open Quantum Materials Database"}, "ground_state": {"method": "r²SCAN", "program": "our DFT code", "energy_above_hull_meV_per_atom": 103, "magnetic_order": "antiferromagnetic"}, "notes_on_the_results": {"notes": ["Within 1.5 eV of the Fermi level the density of states, per eV and atom and averaged over about 0.1 eV, is highest (1.91) at −1.20 eV. Within 1.5 eV of the Fermi level it is lowest (0.33) at +0.75 eV.", "The remaining notes are on the crystal's structure and ground state.", "The crystal lies 103 meV per atom above another structure of this formula, one from the Materials Project in space group Fm-3m.", "In its magnetic order, a distortion strains the crystal by up to 0.3%, which is averaged out in the structure that is given."]}, "run_times": {"this_property": ["Our DFT code, r²SCAN single point with density of states (16 atoms, 225 k-points, 1,296-point k-mesh for the density of states, spin-polarised): 2.3 min on 16 vCPUs (Intel Xeon)."]}}